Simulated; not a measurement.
{"formula": "Co6OF11", "space_group": "Cm", "property": "relaxed structure and formation energy", "method": {"name": "r²SCAN+U (U = 2.3 eV on Co)", "program": "dft", "known_error": "On oxides and halides with a U in our tests, it missed measured formation enthalpies by 0.03 eV per atom and volumes by 1% on average. Its competing phases and elements may have used any of our builds. Put on one zero, their energies agreed within 0.13 meV per atom in nine of ten, but about one magnetic run in fifty ended in another state."}, "notes": ["A learned potential took the relaxation's first steps, and DFT finished it. No distortion of lower symmetry was looked for, except any that an order of spins or orbitals brings, so the crystal may be unstable against one.", "The hull is built from a list of measured and predicted phases of these elements, in the same method. Most of those were relaxed by a learned potential and then loosely by DFT, which in a few left the potential's cell as it was.", "The energies of the metals with a U, and of O₂, F₂ and Cl₂, each have a shift that is fitted to measured formation enthalpies.", "In our tests on fluorides of Cr and Co, the method favoured the metal's higher valence by about 0.2 eV per metal atom, which bears on the energy above the hull.", "A label such as Co1 counts that element's sites, in the structure's order.", "The formation energy is relative to Co's fitted energy, O₂'s fitted energy and F₂'s fitted energy.", "The relaxed crystal is itself among the listed phases, one from the Materials Project.", "In our tests on five chlorides and bromides, the gap in r²SCAN with a U was up to 1.5 eV too narrow. We have tested no fluoride, whose gap may be several eV too narrow.", "r²SCAN+U can choose the wrong magnetic order, or give one to a crystal that really has none."], "caution": "Some of these results are doubtful; see the notes after them.", "structure": {"cell": {"a": 9.091, "b": 6.661, "c": 7.258, "beta": 110.01}, "sites": [["Co", "2a", 0, 0, 0], ["Co", "2a", 0.0066, 0, 0.4736], ["Co", "2a", 0.3214, 0, 0.3314], ["Co", "2a", 0.3313, 0, 0.8268], ["Co", "2a", 0.663, 0, 0.1588], ["Co", "2a", 0.668, 0, 0.6543], ["O", "2a", 0.094, 0, 0.2949], ["F", "2a", 0.232, 0, 0.0309], ["F", "2a", 0.4346, 0, 0.626], ["F", "2a", 0.5563, 0, 0.3588], ["F", "2a", 0.7665, 0, 0.9533], ["F", "2a", 0.9046, 0, 0.686], ["F", "4b", 0.1614, 0.1957, 0.6578], ["F", "4b", 0.3308, 0.3064, 0.3331], ["F", "4b", 0.4991, 0.1964, 0.9894]], "relaxed_in": "r²SCAN+U (U = 2.3 eV on Co)", "before_relaxation": {"source": "a calculated one from the Alexandria database", "space_group": "Cm", "cell": {"a": 9.182, "b": 6.761, "c": 7.453, "beta": 111.32}, "sites": [["Co", "2a", 0, 0, 0], ["Co", "2a", 0.0017, 0, 0.4892], ["Co", "2a", 0.3095, 0, 0.3261], ["Co", "2a", 0.3318, 0, 0.8258], ["Co", "2a", 0.6618, 0, 0.1599], ["Co", "2a", 0.6638, 0, 0.6573], ["O", "2a", 0.1088, 0, 0.2946], ["F", "2a", 0.2381, 0, 0.0328], ["F", "2a", 0.4268, 0, 0.6172], ["F", "2a", 0.5474, 0, 0.3558], ["F", "2a", 0.7646, 0, 0.9561], ["F", "2a", 0.8966, 0, 0.6923], ["F", "4b", 0.1641, 0.1977, 0.6628], ["F", "4b", 0.3302, 0.3035, 0.3264], ["F", "4b", 0.4996, 0.1967, 0.9877]]}}, "values": {"formation_energy_eV_per_atom": -2.227, "energy_above_hull_meV_per_atom": 25, "band_gap_eV": 1.57, "density_g_per_cm3": 4.65, "volume_Å3_per_atom": 11.47, "magnetic_order": "ferrimagnetic", "kind_of_order_is_decided_in_this_method": true, "net_moment_μB_per_formula_unit": 1.0, "dimensions_of_bonding": 3, "is_polar": true, "nearest_neighbours_Å": {"Co–O": 1.74, "Co–F": 1.98}, "neighbours": {"Co1 and Co3": "1 O at 1.99 to 2.01 Å and 5 F at 2.02 to 2.14 Å [CoOF₅ octahedron, angles 76 to 106°]", "Co2": "1 O at 1.74 Å and 5 F (4 at 2.04 and 1 at 2.05 Å) [CoOF₅ octahedron, uneven bonds, angles 79 to 100°]", "Co4, Co5 and Co6": "6 F at 1.98 to 2.08 Å [CoF₆ octahedron, angles 77 to 104°]", "O": "3 Co (1 at 1.74, 1 at 1.99 and 1 at 2.01 Å)", "F1, F2, F3, F4, F6, F7 and F8": "3 Co at 1.98 to 2.08 Å", "F5": "3 Co (1 at 2.05, 1 at 2.08 and 1 at 2.14 Å)"}, "shortest_distances_of_other_pairs_Å": {"Co–Co": 3.08}, "lowest_mixture_of_other_formulas": [{"formula": "CoF2", "space_group": "P4_2/mnm", "share_of_atoms": 0.917, "formation_energy_eV_per_atom": -2.363, "structure_is_from": "the Materials Project"}, {"formula": "Co3O4", "space_group": "Fd-3m", "share_of_atoms": 0.065, "formation_energy_eV_per_atom": -1.309, "structure_is_from": "the Materials Project"}, {"formula": "O2", "share_of_atoms": 0.018}], "energy_above_that_mixture_meV_per_atom": 25}, "notes_on_the_results": {"notes": ["Through their 1 O and 5 F, Co1 to Co3 each share edges with 2 Co, and corners with 8 Co (Co–O/F–Co 125 to 133°). Through their 6 F, Co4 to Co6 each share edges with 2 Co, and corners with 8 Co (Co–F–Co 125 to 133°).", "Another structure of this formula, one from the Materials Project in space group C2, lies 2 meV per atom below the crystal, which counts as a tie, and has nearly the same volume.", "Occupations of the d shells' natural orbitals, out of 1 for each spin, with U = 2.3 eV on Co: Co1, majority 1.00 × 3, 0.99, 0.98 and minority 1.00 × 2, 0.11, 0.09, 0.03; Co2, majority 1.00 × 4, 0.99 and minority 1.00, 0.31, 0.27 × 2, 0.11; Co3, majority 1.00 × 2, 0.99 × 2, 0.98 and minority 1.00 × 2, 0.11, 0.08, 0.03; Co4, majority 1.00 × 4, 0.99 and minority 1.00 × 2, 0.10, 0.08, 0.03. Other sites are left out.", "The electrons with a U may settle in several states, and this is the lowest that a search found in this cell.", "Whether the band gap is direct is left open, since the calculated cell is nearly 3 copies of a smaller one, whose bands it folds together."]}, "run_times": {"relaxation_and_ground_state": ["The learned potential PET-OMat, first guess at the structure, which DFT may not use (18 atoms): 8 s on 4 vCPUs (Intel Xeon).", "r²SCAN+U single point, 37 runs: from 11 s (18 atoms, 30 k-points, light settings) to 40 s (36 atoms, 15 k-points, spin-polarised, light settings) on 4 vCPUs (AMD EPYC), summing to 15 min.", "r²SCAN+U single point, 20 runs (spin-polarised): from 12 s (36 atoms, 18 k-points, light settings) to 37 s (18 atoms, 192 k-points) on 16 vCPUs (AMD EPYC), summing to 7.3 min.", "r²SCAN+U search for the lowest filling of the orbitals, 2 runs (18 atoms, 16 k-points, spin-polarised, light settings): 27 s to 14 min each on 4 vCPUs (AMD EPYC).", "r²SCAN+U relaxation, 4 runs (spin-polarised): from 18 s (18 atoms, 48 k-points, 5 steps) to 47 s (36 atoms, 24 k-points, 7 steps) on 16 vCPUs (AMD EPYC), summing to 2.2 min.", "r²SCAN+U single point with band energies, 2 runs (18 atoms, 192 k-points, spin-polarised): 38 s (bands at 60 k-points) and 44 s (bands at 111 k-points) on 16 vCPUs (AMD EPYC).", "Together these used 4.9 vCPU-hours."]}}